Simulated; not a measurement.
{"formula": "WNiRh6", "space_group": "C2/m", "property": "magnetocrystalline anisotropy and orbital moments", "method": {"name": "r²SCAN with spin–orbit coupling, in the projected form, by second variation, summed by tetrahedra", "program": "dft", "known_error": "On 20 ferromagnetic metals in our tests, given their measured structures and orders, it had the measured easy direction for 16 and the anisotropy constant within a factor of two for 10, but another order can reverse its sign. r²SCAN has no unique form for spins that can tilt. On 60 random magnets with small cells, in the DFT code but with smearing, older PAW data and coarser k-meshes, the spin–orbit part in its multicollinear form, which we trust less, differed from the projected form's by a median of 21%, and had the other sign for 6. In the projected form, second variation came within 10% of self-consistent runs for 56 of the 58 of those that had both."}, "notes": ["With so heavy an element, second variation can be a third off a self-consistent result.", "The anisotropy is for 0 K, and includes the dipolar energy. We haven't tested the orbital moments against measurements.", "An element's sites are numbered as they come in the structure."], "caution": "The crystal's structure or ground state is in some doubt; see the notes after the results.", "structure": {"cell": {"a": 8.459, "b": 3.797, "c": 7.589, "beta": 116.69}, "sites": [["W", "2a", 0, 0, 0], ["Ni", "2c", 0, 0, 0.5], ["Rh", "4i", 0.2502, 0, 0.8743], ["Rh", "4i", 0.2509, 0, 0.3761], ["Rh", "4i", 0.4987, 0, 0.7509]], "relaxed_in": "r²SCAN", "starting_structure": "a calculated one from the Alexandria database"}, "values": {"anisotropy_constant_MJ_per_m3": 0.23, "anisotropy_energy_meV_per_magnetic_atom": 0.16, "easy_axis": "[1 0 −0.28]", "hard_axis": "[0.57 0 1]", "direction_is_clear_of_the_k_point_error": true, "spin_magnetisation_T": 0.08, "orbital_moments_μB": {"spins along [1 0 −0.28]": {"Ni": 0.058, "Rh1": 0.001, "Rh2": 0.005}, "spins along b": {"Ni": 0.049, "Rh1": 0.002, "Rh2": 0.001}}}, "ground_state": {"method": "r²SCAN", "program": "dft", "energy_above_hull_meV_per_atom": 62, "magnetic_order": "ferromagnetic"}, "notes_on_the_results": {"notes": ["Spin–orbit coupling is added to the collinear state by second variation. In r²SCAN the spin moments within atomic spheres are W −0.05, Ni 0.56, Rh1 0.05, Rh2 0.07 μB.", "The easiest direction is [1 0 −0.28]. Spins along b cost 0.160 meV per magnetic atom more, and along [0.57 0 1], the hardest, 0.363. The barrier between the first two is K = 0.235 MJ/m³, to within about 0.041 from the k-points and how they are summed.", "In meV per magnetic atom, the energy along b less that along [1 0 −0.28] is made of +0.136 from spin–orbit coupling in second variation with smearing, +0.024 from removing the smearing and +0.000 from the dipolar fields between the atoms (without a sample's shape). Half the change in each element's spin–orbit energy is W +0.047, Ni +0.027, Rh +0.050. That splits what two elements cause together equally between them, and would add up to the first part if second order were exact.", "Orbital moments are means over a site's atoms, projected on orthogonalised (Löwdin) atomic orbitals, in second variation, and positive where parallel to the atom's spin.", "The anisotropy field 2|K|/M would be 7.7 T and the hardness 7.06, but no field, magnetic hardness or energy product is given as a value where μ₀M is under 0.2 T.", "The dipolar part is summed over the spin density of the run without spin–orbit coupling. It leaves out each atom's field on itself, taking an atom to be all the points that lie nearest to it.", "In its projected form, r²SCAN sees the spin density only along the direction that is being tested, so a tilt of the spins away from that direction has no exchange field.", "The finest k-mesh has 3,200 points. The directions' energies are summed on it by tetrahedra, which have no smearing but converge more slowly with the k-mesh. The density, the spin and orbital moments and the elements' shares have a Gaussian smearing of 0.1 eV. The PAW data and the cutoff, of 528 eV, are the defaults of the DFT code.", "The remaining notes are on the crystal's structure and ground state.", "DFT often gives a metal weak moments that the real one lacks, so this one's may not be real."]}, "run_times": {"this_property": ["r²SCAN single point (8 atoms, 400 k-points, spin-polarised): 34 s on 8 vCPUs (Intel Xeon).", "NumPy and SciPy, dipolar sum over the spin density: 3 s on 8 vCPUs (Intel Xeon).", "r²SCAN single point with force-theorem magnetic anisotropy, continued from the converged state (8 atoms, 400 k-points, 3,200-point k-mesh for the non-self-consistent bands, spin-polarised): 6.0 min on 8 vCPUs (Intel Xeon).", "Together these used 53 vCPU-minutes."]}}